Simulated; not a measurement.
{"formula": "Ca4Mg[B4O6(OH)6](CO3)2", "space_group": "C2/m", "property": "surface energy and band edges", "of": {"face": "(1 0 0)", "termination": "H, with 2 O at 0.09 Å beneath it as cut"}, "method": {"name": "r²SCAN+rVV10 on a slab, with HSE06 for the band edges that are marked so", "program": "dft", "known_error": "In our tests on ten faces, ionisation energies were on average 0.4 eV off in HSE06 and 0.8 in r²SCAN, and up to 1.1 and 1.7 too low (MgO), and seven faces' affinities 0.3 and 0.4 eV off on average, and up to 0.9 and 1.2; the surface energy is untested."}, "notes": ["The band edges are the crystal's own, and leave out the face's states in the gap.", "The cut breaks 10.5 Ca–O (2.42 Å) bonds per nm², for the two new faces together.", "The slab is bare and stoichiometric. A learned potential (PET-OMat) chose its cut and starting positions, from which r²SCAN+rVV10 relaxed it, with its middle held. A reconstruction may have been missed.", "The remaining notes are on the crystal's structure and ground state.", "The gap in r²SCAN+rVV10 is typically 20 to 30% too narrow, by our tests."], "caution": "Some of these results are doubtful; see the notes after them.", "values": {"surface_energy_J_per_m2": null, "ionisation_energy_eV": 6.1, "electron_affinity_eV": 0.69, "ionisation_energy_hse06_eV": 6.96, "electron_affinity_hse06_eV": 0.23, "gap_at_face_eV": 4.51, "filled_surface_states_above_valence_top_eV": 0.55, "empty_surface_states_below_conduction_bottom_eV": 0.34, "tensile_surface_stress_averaged_over_directions_N_per_m": 0.7, "outer_atoms_move_out_from_slab_middle_A": {"H": 0.05}}, "structure": {"cell": {"a": 17.286, "b": 8.53, "c": 4.447, "beta": 101.37}, "sites": [["Ca", "8j", 0.1569, 0.2332, 0.1442], ["Mg", "2a", 0, 0, 0], ["H", "4i", 0.2181, 0, 0.6795], ["H", "8j", 0.0073, 0.3968, 0.2105], ["B", "4h", 0, 0.2288, 0.5], ["B", "4i", 0.099, 0, 0.6141], ["C", "4i", 0.3101, 0, 0.2546], ["O", "4i", 0.1025, 0, 0.303], ["O", "4i", 0.1803, 0, 0.8139], ["O", "4i", 0.3532, 0, 0.0503], ["O", "8j", 0.0455, 0.3271, 0.3255], ["O", "8j", 0.0569, 0.138, 0.7189], ["O", "8j", 0.2128, 0.3679, 0.6491]], "relaxed_in": "r²SCAN+rVV10", "starting_structure": "a measured one from the Crystallography Open Database", "slab": {"atoms": 105, "thickness_A": 25.4, "surface_cell": {"a": 4.45, "b": 8.53, "gamma": 90.0}}}, "ground_state": {"method": "r²SCAN+rVV10", "program": "dft", "energy_above_hull_meV_per_atom": 32, "magnetic_order": "none"}, "notes_on_the_results": {"notes": ["Relaxed in a learned potential, the crystal would itself distort in this face's cell. That may have lowered the surface energy by up to 0.41 J/m², so it isn't given as a value. The slab's free planes may have distorted too, so its other values are less sure.", "The lowest of the face's empty states lies only 1.03 eV under the vacuum level, and so may reach well outside the face."]}, "run_times": {"this_property": ["The learned potential PET-OMat, first guess at the structure, which DFT may not use (35 atoms): 10 s on 4 vCPUs (Intel Xeon).", "The learned potential PET-OMat, screening and relaxations of candidate slabs, 4 runs: from 2.8 min (at most 128 atoms, 1 face) to 15 min (at most 128 atoms, 10 faces) on 16 vCPUs (Intel Xeon), summing to 37 min.", "r²SCAN+rVV10 relaxation in a fixed cell, 6 runs (8 k-points, cell with vacuum): from 44 s (105 atoms, 6 steps) to 2.8 min (175 atoms, 10 steps) on 16 vCPUs (Intel Xeon), summing to 8.1 min.", "r²SCAN+rVV10 single point, 11 runs: from 6 s (35 atoms, 60 k-points) to 78 s (175 atoms, 10 k-points, cell with vacuum) on 16 vCPUs, summing to 4.6 min.", "r²SCAN+rVV10 single point with band energies, 4 runs: from 11 s (35 atoms, 30 k-points, bands at 1 k-point) to 4.9 min (175 atoms, 10 k-points, bands at 26 k-points, cell with vacuum) on 16 vCPUs, summing to 8.8 min.", "HSE06 single point, 3 runs: from 18 s (35 atoms, 30 k-points) to 2.3 min (70 atoms, 6 k-points, cell with vacuum) on 16 vCPUs (Intel Xeon), summing to 3.7 min.", "Together these used 17 vCPU-hours.", "These runs were for 3 cuts of its faces together."]}}